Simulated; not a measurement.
{"formula": "ScTiAl6", "space_group": "P4/mmm", "property": "relaxed structure and formation energy", "method": {"name": "r²SCAN", "program": "dft", "known_error": "On alloys and other crystals with few anions or none in our tests, it missed measured formation enthalpies by 0.05 eV per atom and volumes by 1.5% on average. Its competing phases and elements may have used any of our builds. Put on one zero, their energies agreed within 0.13 meV per atom in nine of ten, but about one magnetic run in fifty ended in another state."}, "notes": ["A learned potential took the relaxation's first steps, and DFT finished it. No distortion of lower symmetry was looked for, except any that an order of spins or orbitals brings, so the crystal may be unstable against one.", "The hull is built from a list of measured and predicted phases of these elements, in the same method. Most of those were relaxed by a learned potential and then loosely by DFT, which in a few left the potential's cell as it was.", "In our tests the cohesive energies of 22 transition metals missed by 0.4 eV per atom on average, and a compound carries its elements' errors in proportion.", "The states at the Fermi level are averaged over about 0.1 eV.", "A label such as Al1 counts that element's sites, in the structure's order.", "The formation energy is relative to hcp Sc (ferromagnetic in r²SCAN, unlike the real metal; the moments lower that metal by about 40 meV per Sc atom), ω-Ti (lower in r²SCAN than its usual form) and fcc Al.", "Our list of phases has no other structure of this formula, so none was compared."], "structure": {"cell": {"a": 4.022, "c": 8.037}, "sites": [["Sc", "1a", 0, 0, 0], ["Ti", "1b", 0, 0, 0.5], ["Al", "1c", 0.5, 0.5, 0], ["Al", "1d", 0.5, 0.5, 0.5], ["Al", "4i", 0, 0.5, 0.2565]], "relaxed_in": "r²SCAN", "before_relaxation": {"source": "a calculated one from the Alexandria database", "space_group": "P4/mmm", "cell": {"a": 4.042, "c": 8.071}, "sites": [["Sc", "1a", 0, 0, 0], ["Ti", "1b", 0, 0, 0.5], ["Al", "1c", 0.5, 0.5, 0], ["Al", "1d", 0.5, 0.5, 0.5], ["Al", "4i", 0, 0.5, 0.257]]}}, "values": {"formation_energy_eV_per_atom": -0.445, "energy_above_hull_meV_per_atom": 16, "cohesive_energy_eV_per_atom": 4.23, "band_gap_eV": 0.0, "states_at_fermi_level_per_eV_per_atom": 0.35, "unenhanced_sommerfeld_coefficient_mJ_per_K2_per_mol_of_atoms": 0.82, "density_g_per_cm3": 3.25, "volume_Å3_per_atom": 16.25, "magnetic_order": "none", "dimensions_of_bonding": 3, "is_polar": false, "nearest_neighbours_Å": {"Al–Al": 2.81, "Ti–Al": 2.81, "Sc–Al": 2.84}, "neighbours": {"Sc": "12 Al (4 at 2.84 and 8 at 2.88 Å) [cuboctahedron]", "Ti": "12 Al (8 at 2.81 and 4 at 2.84 Å) [cuboctahedron]", "Al1": "4 Sc at 2.84 Å and 8 Al at 2.88 Å [cuboctahedron]", "Al2": "8 Al at 2.81 Å and 4 Ti at 2.84 Å [cuboctahedron]", "Al3": "2 Ti at 2.81 Å, 8 Al (2 at 2.81, 4 at 2.84 and 2 at 2.88 Å) and 2 Sc at 2.88 Å [cuboctahedron]"}, "lowest_mixture_of_other_formulas": [{"formula": "ScAl3", "space_group": "Pm-3m", "share_of_atoms": 0.5, "formation_energy_eV_per_atom": -0.481, "structure_is_from": "the Materials Project"}, {"formula": "TiAl3", "space_group": "I4/mmm", "share_of_atoms": 0.5, "formation_energy_eV_per_atom": -0.44}], "energy_above_that_mixture_meV_per_atom": 16}, "notes_on_the_results": {"notes": ["The relaxed crystal is itself among the listed phases, one from Alexandria.", "No lower state came from starting with parallel or opposed spins."]}, "run_times": {"relaxation_and_ground_state": ["The learned potential PET-MAD, first guess at the structure, which DFT may not use (8 atoms): 15 s on 4 vCPUs (Intel Xeon).", "r²SCAN single point, 10 runs: from 5 s (8 atoms, 216 k-points, light settings) to 21 s (16 atoms, 144 k-points, spin-polarised, light settings) on 4 vCPUs (AMD EPYC), summing to 88 s.", "r²SCAN single point (16 atoms, 144 k-points, spin-polarised, light settings): 8 s on 16 vCPUs (AMD EPYC).", "r²SCAN relaxation (8 atoms, 294 k-points, 5 steps): 9 s on 4 vCPUs (AMD EPYC).", "r²SCAN single point with band energies (8 atoms, 384 k-points, bands at 160 k-points): 9 s on 4 vCPUs (AMD EPYC).", "Together these used 10 vCPU-minutes."]}}